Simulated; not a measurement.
{"formula": "Ca3Cu2Al3", "space_group": "Pnma", "property": "orbital make-up of the electronic states", "method": {"name": "r²SCAN, with Löwdin's projections of the states", "program": "our DFT code", "known_error": "In our tests on 61 crystals, our DFT code and VASP agreed within 0.05 eV on a centre and 1 point on a share nine times in ten, but another choice of orbitals often changes a share by 10 to 60% of itself, and typically moves a centre by 0.1 eV, or by 0.3 for an early metal's d and 0.7 for a metal's p."}, "notes": ["Our DFT code projects the states on free atoms' orbitals, made orthogonal by Löwdin's method, and our own script averages over energy, so counts and shares are approximate.", "A shell's centre is the mean energy of the middle 80% of its filled states, over all its element's atoms, and its marks are the means around their 10% and 90% points. Its count includes its share of the bonds, so a formally empty shell has one too.", "Energies are from the Fermi level, and states are counted down to −12 eV, or −17 for Al 3p. A shell may have gaps between its marks, so its centre is a mean and needn't be a level. Weight in a distant band can pull a mark far out, and the centre too.", "Densities of states are of both spins, and are converged to about 5%, except beside narrow peaks and in dips. Those at the Fermi level are averaged over about 0.1 eV, so beside a steep edge they take in its tail.", "The rest of the states lies in shells that aren't named, such as most elements' outer s, or in no orbital, as between the atoms. Most metals' empty p shells aren't projected on, so their neighbours' counts and shares take in part of that weight.", "The empty d shell of Ca is projected on for the shares, and not for the counts.", "The d shell of Ca is wide enough to take in part of the neighbours' states, so its weight at the Fermi level can be too high."], "structure": {"cell": {"a": 7.984, "b": 15.278, "c": 5.792}, "sites": [["Ca", "4c", 0.1876, 0.25, 0.1113], ["Ca", "8d", 0.0375, 0.1094, 0.6144], ["Cu", "8d", 0.1144, 0.6034, 0.886], ["Al", "4c", 0.3395, 0.25, 0.5913], ["Al", "8d", 0.1737, 0.036, 0.1122]], "relaxed_in": "r²SCAN", "starting_structure": "a calculated one from the Alexandria database"}, "values": {"filled_shells": {"Cu 3d": {"electrons_per_atom": 9.8, "centre_eV": -3.36, "lower_mark_eV": -3.8, "upper_mark_eV": -2.8}, "Al 3p": {"electrons_per_atom": 2.8, "centre_eV": -1.94, "lower_mark_eV": -4.8, "upper_mark_eV": -0.3}}, "states_at_the_fermi_level_per_eV_per_atom": 0.56, "mean_states_per_eV_per_atom_in_ranges_from_the_fermi_level": {"−1.5 to 0 eV": 0.51, "−0.3 to 0 eV": 0.56, "0 to 0.3 eV": 0.6, "0 to 1.5 eV": 0.53}, "shares_at_the_fermi_level_percent": {"Al 3p": 49, "Ca 3d": 31, "Cu 3d": 5, "the rest": 15}, "states_at_the_fermi_level_per_eV_per_atom_of_its_element": {"Ca 3d": 0.47, "Cu 3d": 0.1, "Al 3p": 0.74}}, "ground_state": {"method": "r²SCAN", "program": "our DFT code", "energy_above_hull_meV_per_atom": 63, "magnetic_order": "none"}, "notes_on_the_results": {"notes": ["Within 1.5 eV of the Fermi level the density of states, per eV and atom and averaged over about 0.1 eV, is highest (0.69) at +0.35 eV. Within 1.5 eV of the Fermi level it is lowest (0.39) at −1.20 eV."]}, "run_times": {"this_property": ["Our DFT code, r²SCAN single point with density of states, 2 runs (32 atoms, 90 k-points, 540-point k-mesh for the density of states): 3.7 to 4.3 min each on 16 vCPUs (Intel Xeon).", "Of these, the runs added for the analysis of the shells (methods run: r²SCAN) used 69 vCPU-minutes.", "Of these, the runs added for the analysis of the Fermi level (methods run: r²SCAN) used 59 vCPU-minutes.", "A calculation may also rest on runs that weren't added for it."]}}